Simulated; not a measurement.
{"formula": "Ba2Cu4BiSb3", "space_group": "P-4m2", "property": "electric field gradients and quadrupole couplings", "method": {"name": "r²SCAN", "program": "dft", "known_error": "In our tests on 74 crystals, 83 quadrupole couplings of various elements lay typically 10% from the measured ones, and within 25% four times in five, though small ones can be far off."}, "notes": ["The gradients are for atoms at rest. Vzz is the tensor's principal value of largest size. A coupling is the size of eQVzz/h, for the isotope's tabulated quadrupole moment Q (Stone, IAEA, INDC(NDS)-0833, 2021, and for Bi arXiv:2503.19488). A site's number counts its element's sites in the structure's order. The gradients are calculated with harder PAW data than usual, which can change the gradients at elements other than Bi by about a tenth.", "Spin–orbit coupling is left out, which can move the gradients at and beside Bi and Sb. In our tests it moved some heavy elements' by next to nothing, and Bi's in Bi₂Se₃ by over half."], "structure": {"cell": {"a": 4.722, "c": 10.813}, "sites": [["Ba", "2g", 0, 0.5, 0.2348], ["Cu", "1a", 0, 0, 0], ["Cu", "1b", 0.5, 0.5, 0], ["Cu", "2g", 0, 0.5, 0.6334], ["Bi", "1c", 0.5, 0.5, 0.5], ["Sb", "1d", 0, 0, 0.5], ["Sb", "2g", 0, 0.5, 0.8763]], "relaxed_in": "r²SCAN", "starting_structure": "a calculated one from the Alexandria database"}, "values": {"sites": {"Ba": {"Vzz_1e21_V_per_m2": 2.99, "asymmetry": 0.16, "isotope": "137Ba", "quadrupole_coupling_size_MHz": 17.0, "highest_NQR_line_MHz": 8.55}, "Cu1": {"Vzz_1e21_V_per_m2": 0.1, "asymmetry": 0.0, "isotope": "63Cu", "quadrupole_coupling_size_MHz": 0.523, "highest_NQR_line_MHz": 0.261}, "Cu2": {"Vzz_1e21_V_per_m2": 0.13, "asymmetry": 0.0, "isotope": "63Cu", "quadrupole_coupling_size_MHz": 0.689, "highest_NQR_line_MHz": 0.344}, "Cu3": {"Vzz_1e21_V_per_m2": -2.43, "asymmetry": 0.14, "isotope": "63Cu", "quadrupole_coupling_size_MHz": 12.9, "highest_NQR_line_MHz": 6.47}, "Bi": {"Vzz_1e21_V_per_m2": -73.8, "asymmetry": 0.0, "Vzz_axis": "along c", "isotope": "209Bi", "quadrupole_coupling_size_MHz": 753, "highest_NQR_line_MHz": 125}, "Sb1": {"Vzz_1e21_V_per_m2": -29.5, "asymmetry": 0.0, "isotope": "121Sb", "quadrupole_coupling_size_MHz": 387, "highest_NQR_line_MHz": 116}, "Sb2": {"Vzz_1e21_V_per_m2": 2.23, "asymmetry": 0.12, "isotope": "121Sb", "quadrupole_coupling_size_MHz": 29.3, "highest_NQR_line_MHz": 8.76}}}, "ground_state": {"method": "r²SCAN", "program": "dft", "energy_above_hull_meV_per_atom": 17, "magnetic_order": "none"}, "notes_on_the_results": {"notes": ["By Löwdin's projections, Bi's p orbital along the axis of Vzz holds 1.38 electrons, and the two across it 1.05 each on average. These counts move charge from anions to cations, so they compare only between sites with like neighbours, and to about 0.03 electron. In our tests such counts followed large changes of a gradient, but not always those of about 10%.", "At Ba, Cu1, Cu2, Cu3, Sb1 and Sb2, a coarser mesh of k-points may change the gradient by up to a quarter, or by 0.04 × 10²¹ V/m² where it is small."]}, "run_times": {"this_property": ["r²SCAN single point with electric field gradients (10 atoms, 1,620 k-points, 800 eV cutoff): 2.0 min on 16 vCPUs (AMD EPYC).", "r²SCAN single point with electric field gradients (10 atoms, 768 k-points, 800 eV cutoff): 4.6 min on 4 vCPUs (AMD EPYC).", "r²SCAN single point (10 atoms, 384 k-points): 57 s on 4 vCPUs (AMD EPYC).", "Together these used 54 vCPU-minutes."]}}